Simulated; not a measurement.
{"film": "amorphous In–Ga–Zn oxide (In:Ga:Zn = 5:1:6)", "defect": "one added H", "series": "Added H atoms in amorphous In–Ga–Zn oxide (In:Ga:Zn = 5:1:6), from site to site", "method": "Plane-wave PAW DFT in our DFT code, at the one k-point (¼, ¼, ¼) and at the film's own fixed lattice. r²SCAN found the structures, with the middle of a smooth cutoff at 330 eV in the searches and then at 540 eV. HSE06, DD-PBE0 and HISS are single points at those structures, at 510 eV. DD-PBE0 has 1/ε∞ = 0.256 of exact exchange, by the film's calculated ε∞, and HISS is a double range-separated hybrid. An even number of electrons was relaxed without spin, and then tested for a lower magnetic state in r²SCAN, but in the hybrids only at saddles with a narrow gap. \"HSE06, relaxed\" is no single point, but has each structure converged again in HSE06. At each charge DFT relaxed starting structures about the site, and for a full shell that stayed there a learned potential proposed more. The lowest form at the site was taken, which needn't be the lowest in the cell. Where hops were searched, it then settled, step by step, into any lower minimum that it reaches with its electrons kept, either over less than 0.2 eV or, if that minimum is no hop away, by a way no higher than its lowest hop. Values are for the settled form unless they say otherwise. H was searched throughout one sphere, of radius 3.5 Å about an O, so its forms lie at different places. At +1 it's a hydroxyl. At −1 it was searched as H⁻ on metal, and separately as a hydroxyl beside two electrons that metals trap within 4.2 Å of the H, and a level takes the lower of those in each method unless it says otherwise. That second search mostly began by drawing two metals together as the O between them made way. It had no learned potential, hops or settling, so how fast its form arises is unknown, and charge 0 wasn't started from it. A formation energy has the Fermi level at the conduction edge, counts O from ½O₂ and H from ½H₂ at rest, and has Kumagai and Oba's correction for a charge's images. A level (q/q′) is the Fermi level at which those charges tie. Levels are counted from the same method's conduction edge in the perfect cell, with its atoms at rest, so a negative one is in the gap and a positive one in the band. That edge is at Γ, from a 2×2×2 mesh. Electrons that spread over more than a quarter of the atoms are the band's, and give no value. Atoms' shares and charges, lengths and harmonic wavenumbers are r²SCAN's. A free energy adds the ideal gas and three modes for each atom that comes or goes, and no other change in the film's vibrations or edges. To see whether the glass itself had relaxed, each full shell's form was undone, with any missing O put back in the best of up to 25 holes. A form one hop away wasn't, and may include such a gain. It's the end of one of the lowest few hops, and others may end lower. In, Ga and Zn count as bonded to O within 2.65, 2.35 and 2.5 Å, and to H within 2.45, 2.2 and 2.25. A bond to O is broken or made if it passes that by 0.15 Å on both sides. Coordinates are in Å from the O, the vacant site, the H or the middle of two H.", "film's_making": "The film is modelled by 7 cubic, periodic and stoichiometric cells of 162 atoms, with no surface and no hydrogen of their own. A learned potential cooled each from a melt, at 10 K/ps from 1,900 to 700 K, at no pressure. 1 more of this film's cells was dropped for beginning to crystallise. r²SCAN relaxed the cells to zero pressure, though a cube keeps a shear stress of about 1 GPa, and aged them: it put a vacancy (neutral, and +2) or a proton at each O, or a hydride beside each metal atom, relaxed, undid that and relaxed again, and kept any form that was over 0.04 eV lower with no O–O or metal–metal bond. A wider search can still find lower ones. A sputtered or ALD film isn't made so, and its structure may differ.", "known_errors": "At 34 sites r²SCAN's search was repeated with twice the effort and another seed. Of their 60 forms, 49 kept their energy within 0.05 eV. Seven came out lower, by up to 0.4 eV (about 30% of r²SCAN's gap), and four higher, by up to 0.75. Forms in five compositions were relaxed again in cells eight times as large, in r²SCAN at the lower cutoff and with no new search. Some bare vacancies then gave their electrons to the band, and fell by 0.4 to 1.5 eV (30% of r²SCAN's gap or more), so the small cell can hold forms that a film wouldn't. They were all three neutral ones whose filled level lay within 0.3 eV of the conduction edge, three of 13 from there to 0.7, and seven of nine at +1 within 0.6, but none of 13 deeper forms. With electrons kept at the defect, 39 levels moved by 0.05 eV (root mean square; 4% of that gap), and 81 formation energies by 0.06, but 20 others, in which more than five atoms move over 0.5 Å, by 0.18 (15%). At the same structures, 16 r²SCAN levels differed in VASP by 0.04 eV, and 40 formation energies by 0.07 (root mean squares; 3 and 5% of the gap). From each method's conduction edge, 29 levels lay on average 0.57 eV higher in r²SCAN than in the RPA with G₀W₀'s edge, and 0.40 higher in HSE06 (19 and 14% of G₀W₀'s gap). DD-PBE0's and HISS's differed from the RPA's by 2 and 5% of it (root mean squares), though their gaps are 17% wider. Those tests were made before the hydroxyl was searched at −1. With about twice the starts its energy stayed within 0.05 eV at 17 of 24 sites, fell at six, by up to 0.3 eV (about 25% of r²SCAN's gap), and rose at one, by 0.4. A site then also starts from the whole cell's other minima, which lowered about one in eight, by a median of 0.3 eV and up to 1.2. Others may be missed by as much. In cells eight times as large, 20 forms with two electrons trapped beside one H were relaxed again too. Five of the nine whose filled level lay over r²SCAN's conduction edge or within 0.3 eV of it gave them to the band, but none of 11 deeper ones. With their electrons kept, their levels moved by 0.05 eV (root mean square; 3% of r²SCAN's gap). With the hydroxyl, 13 r²SCAN levels differed in VASP by 0.02 eV (2% of the gap), and 11 lay on average 0.57 eV over the RPA's, HSE06's 0.36 over, DD-PBE0's 0.04 under and HISS's 0.06 over (19, 12, 1 and 2% of G₀W₀'s gap). The correction for images puts its whole charge at the H, which by a model of two point charges lowers its level by about 0.02 eV.", "lab_check": "We found no measured thermodynamic level or formation energy of this defect in an amorphous film, so those and their trends with composition are unchecked. r²SCAN and HSE06 make H a shallow donor in crystalline ZnO, In₂O₃ and β-Ga₂O₃, as H or muonium is observed to be, while DD-PBE0 and HISS put its (+1/−1) level 0.3 eV under β-Ga₂O₃'s conduction edge. In dense amorphous InGaZnO₄ each method makes the lowest H⁺ stabler than the lowest H⁻ up to the conduction edge, in all eight cells, and in HSE06 no neutral atom was stable at any of 58 sites, as measured carriers and muons imply. A hydroxyl beside two trapped electrons, which was searched after that check, is stabler than the cell's lowest H⁺ at the edge in one of them in DD-PBE0 and HISS, and in none in r²SCAN or HSE06. With no bar set, H⁻'s filled level there (at the 50 or so sites where it stood out from the valence band) was on average 27% shallower in HSE06 than a measured state that grows with H but may be OH's, and 3 to 6% deeper in HISS and DD-PBE0. Five of hydrogen's harmonic wavenumbers in crystalline ZnO and In₂O₃ were 5.3% from measured ones in r²SCAN (root mean square, with the stretches' anharmonicity taken out), which just misses our bar of 5%. HSE06's gap of amorphous InGaZnO₄ is 21% under measured ones, and DD-PBE0's and HISS's are 8 to 9% over.", "cell": {"atoms": "In30 Ga6 Zn36 O90", "side_Å": 12.66, "film's_density_g/cm³": 6.14}, "site": "cell 1, site 149, an O that was chosen at random, apart from its cell's others", "cell's_gap_eV": {"r²SCAN": 1.02, "HSE06": 2.11, "DD-PBE0": 2.85, "HISS": 3.02, "HSE06, relaxed": 2.17}, "calculated_static_permittivity_in_the_correction": 13.6, "charges": [{"charge": "+1", "starting_structures": "54, of which 17 went to another place or bonding", "hydrogen_is": "a hydroxyl", "hydrogen": [{"nearest_O_Å": 0.994, "next_O_Å": 1.73, "between_those_O_Å": 2.7, "nearest_O's_metals": "In at 2.14 Å (5 O), In at 2.20 Å (6 O), Zn at 2.47 Å (5 O)", "Bader_charge_e": 0.61}], "from_the_chosen_site_Å": 3.48, "film's_change": {"furthest_move": "O by 1.20 Å", "move_over_0.5_Å": "1 O", "bonds_broken": "3 In–O", "bonds_made": "1 In–O and 1 Zn–O"}, "atoms_within_3.5_Å_xyz": "H 0.00 0.00 0.00; O -0.79 0.58 0.15; O 1.24 -1.00 -0.67; In 0.72 -0.04 -2.42; O 1.45 2.09 0.55; In -2.55 -0.30 -0.70; In -1.34 0.43 2.27; Zn 2.49 -0.93 0.80; O -1.34 -0.72 -2.47; Zn -0.26 2.95 0.60; Zn 0.62 -2.81 -0.98; O -0.74 -3.17 0.25; O -2.92 -0.74 1.36; O 0.57 1.09 3.23", "H's_wavenumbers_cm⁻¹": [3130, 1152, 896], "formation_energy_eV": {"r²SCAN": -0.91, "HSE06": -0.86, "DD-PBE0": -0.54, "HISS": -0.61, "HSE06, relaxed": -0.79}, "of_which_the_images'_correction_in_r²SCAN_eV": 0.09, "to_add_for_a_free_energy_eV": {"for its H, against 0.05 bar of H₂": {"100 °C": 0.44}}}, {"charge": "0", "searched_without": "any start from the hydroxyl beside trapped electrons, which with one electron may be a form too, and the lowest", "starting_structures": "3, of which 3 gave electrons to the conduction band", "no_form": "r²SCAN found none here, and the hybrids weren't tried."}, {"charge": "−1", "searched_as": "H⁻ on metal", "starting_structures": "45, of which 5 went to another place or bonding and 13 gave electrons to the conduction band", "hydrogen_is": "H on metal", "hydrogen": [{"nearest_O_Å": 2.629, "its_metals": "In at 1.84 Å (5 O), Zn at 2.21 Å (4 O)", "Bader_charge_e": -0.41}], "from_the_chosen_site_Å": 2.58, "film's_change": {"furthest_move": "O by 0.31 Å", "bonds_broken": "1 In–O", "bonds_made": "1 In–O and 1 Zn–O"}, "atoms_within_3.5_Å_xyz": "H 0.00 0.00 0.00; In -1.32 0.57 1.14; Zn 2.12 -0.59 -0.21; Zn 1.04 -0.58 2.24; O -0.96 1.36 -2.04; O 1.28 2.30 -0.46; O -0.79 -1.40 2.15; O 0.43 1.36 2.34; O 1.56 -1.12 -2.03; O 1.61 -2.21 0.88; O -2.97 -0.44 0.13; O 2.78 0.31 1.42; Zn -0.48 3.11 -0.60; O -0.87 -2.98 -0.83; In 0.44 0.20 -3.28; In -2.69 0.08 -1.94; In -0.27 -3.14 1.17; O -1.88 2.72 0.84; Zn 0.42 -2.68 -2.12; In 2.14 2.32 1.43", "H's_wavenumbers_cm⁻¹": [1358, 700, 598], "highest_filled_Kohn–Sham_level_with_over_8%_on_H,_where_near_or_over_the_valence_edge_eV": {"r²SCAN": -0.63, "HSE06": -1.47, "DD-PBE0": -2.2, "HISS": -2.21, "HSE06, relaxed": -1.55}, "formation_energy_eV": {"r²SCAN": 1.35, "HSE06": 1.19, "DD-PBE0": 0.86, "HISS": 0.78, "HSE06, relaxed": 1.16}, "of_which_the_images'_correction_in_r²SCAN_eV": 0.11, "to_add_for_a_free_energy_eV": {"for its H, against 0.05 bar of H₂": {"100 °C": 0.28, "250 °C": 0.4}}}, {"charge": "−1", "searched_as": "a hydroxyl beside two trapped electrons", "starting_structures": "101, of which 60 gave electrons to the conduction band, 6 went to another place or bonding and 5 trapped their charge elsewhere in the film", "hydrogen_is": "a hydroxyl", "hydrogen": [{"nearest_O_Å": 0.978, "next_O_Å": 1.64, "between_those_O_Å": 2.59, "nearest_O's_metals": "Zn at 2.09 Å (5 O), In at 2.13 Å (6 O)", "Bader_charge_e": 0.59}], "trapped_electrons": {"of_the_highest_filled_level": "In with 3 O has 21% (and gains 0.70 e), In with 4 O has 10% (and gains 0.36 e)", "closest_of_those_metals": "In–In at 3.09 Å, against 3.61 in the perfect film"}, "from_the_chosen_site_Å": 3.16, "film's_change": {"furthest_move": "O by 2.49 Å", "move_over_0.5_Å": "3 O and 2 Zn", "bonds_broken": "3 In–O, 1 Ga–O and 3 Zn–O", "bonds_made": "2 In–O and 4 Zn–O"}, "atoms_within_3.5_Å_xyz": "H 0.00 0.00 0.00; O 0.18 -0.63 0.73; O -0.82 0.92 -1.09; In -1.34 -0.04 2.09; In 0.57 -0.48 -2.45; Zn 2.16 -1.31 0.67; Zn -0.57 2.63 0.10; O 1.68 -1.90 -1.23; O -1.21 -1.53 -2.08; In -2.65 -0.54 -0.93; In 2.08 1.97 -0.89; Zn 0.05 -2.95 -1.18; O -1.86 2.09 1.65; O 0.43 0.74 3.16; O -2.94 -1.07 1.11; In 2.10 1.65 2.18", "H's_wavenumbers_cm⁻¹": [3367, 1116, 692], "trapped_electrons'_Kohn–Sham_level_eV": {"r²SCAN": -0.25, "HSE06": -0.83, "DD-PBE0": -1.52, "HISS": -1.35, "HSE06, relaxed": -0.9}, "formation_energy_eV": {"r²SCAN": 1.17, "HSE06": 0.89, "DD-PBE0": 0.57, "HISS": 0.55, "HSE06, relaxed": 0.86}, "of_which_the_images'_correction_in_r²SCAN_eV": 0.1, "to_add_for_a_free_energy_eV": {"for its H, against 0.05 bar of H₂": {"100 °C": 0.44}}, "relaxed_at_+1,_in_r²SCAN_at_the_lower_cutoff": {"over_the_form_given_at_+1_eV": 1.15, "film's_furthest_atom_from_its_first_place_Å": 1.42}}], "level_(+1/−1)_from_the_conduction_edge_eV": {"r²SCAN": 1.04, "HSE06": 0.87, "DD-PBE0": 0.55, "HISS": 0.58, "HSE06, relaxed": 0.83}, "that_level_with_each_form_at_−1_eV": {"searched as H⁻ on metal": {"r²SCAN": 1.13, "HSE06": 1.02, "DD-PBE0": 0.7, "HISS": 0.7, "HSE06, relaxed": 0.98}, "searched as a hydroxyl beside two trapped electrons": {"r²SCAN": 1.04, "HSE06": 0.87, "DD-PBE0": 0.55, "HISS": 0.58, "HSE06, relaxed": 0.83}}, "stable_charge_at_the_conduction_edge,_before_any_hop": {"r²SCAN": "+1", "HSE06": "+1", "DD-PBE0": "+1", "HISS": "+1", "HSE06, relaxed": "+1"}, "those_methods_agree_on_it": true, "notes": ["In the second form at −1, in r²SCAN, the highest filled level lies over the conduction edge or within 0.3 eV of it, so in a larger cell the band may take its electrons.", "In the second form at −1, the film doesn't go back once the defect is undone, but in r²SCAN stays 0.59 eV over where it began."], "note_on_the_runs": "A run of rough relaxations has up to four, with the time of all and the steps of the longest.", "run_times": ["rough r²SCAN relaxations of a search, in our DFT code, 33 runs (162 to 163 atoms): 39 to 422 s each on 8 vCPUs (AMD EPYC, Intel Xeon).", "relaxations with a learned potential, and not DFT, 2 runs (163 atoms): 6 s each on one shared H100.", "r²SCAN relaxation and single point, in our DFT code, 4 runs (162 to 163 atoms): 189 to 359 s each on 8 vCPUs (AMD EPYC, Intel Xeon).", "single points in HSE06, DD-PBE0, HISS, with the search for lower states, in our DFT code, 3 runs (162 to 163 atoms): 40 to 51 s each on one H200.", "HSE06 relaxation and single point, in our DFT code, 3 runs (162 to 163 atoms): 20 to 23 s each on one H200.", "r²SCAN force constants by finite differences, in our DFT code, 3 runs (163 atoms): 214 to 476 s each on 8 vCPUs (AMD EPYC).", "the molecule H₂ in each method, in our DFT code (2 atoms): 73 s on one H200.", "rough r²SCAN relaxations of a search, in our DFT code, 28 runs (162 to 163 atoms): 157 to 1,332 s each on 4 vCPUs (AMD EPYC, Intel Xeon).", "single points in HSE06, DD-PBE0, HISS, with the search for lower states, in our DFT code (163 atoms): 50 s on one H100.", "HSE06 relaxation and single point, in our DFT code (163 atoms): 34 s on one H100.", "r²SCAN relaxation and single point, in our DFT code (162 atoms): 11 s on one H100.", "single points in r²SCAN, HSE06, DD-PBE0, HISS, with the search for lower states, in our DFT code (162 atoms): 117 s on one H200.", "single points in HSE06, with the search for lower states, in our DFT code (162 atoms): 35 s on one H200."]}